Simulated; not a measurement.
{"formula": "CaIn2TiO6", "space_group": "R3", "property": "refractive index and optical absorption", "method": {"name": "r²SCAN by independent particles, moved to HSE06's gap, without excitons, local fields, phonons or spin–orbit coupling", "program": "dft", "known_error": "In our tests on 54 crystals with direct gaps over 1.2 eV, it missed the refractive index measured below the gap by 3% on average, while Abbe numbers were about a quarter too high, and absorption near the edge was often only half the measured."}, "notes": ["The onsets share the error of HSE06's gap. In our tests on 35 oxides of early transition metals to which it gave over 4 eV, HSE06's gap was always wider than the measured one, mostly an edge of absorption, by 1.0 eV on average.", "The remaining notes are on the crystal's structure and ground state.", "In a wide-gap oxide of Ti, V, Nb, Ta, Mo or W, the gap in r²SCAN is typically 0 to 15% below the measured edge of absorption, by our tests."], "structure": {"cell": {"a": 5.449, "c": 14.524}, "sites": [["Ca", "3a", 0, 0, 0], ["In", "3a", 0, 0, 0.2178], ["In", "3a", 0, 0, 0.7209], ["Ti", "3a", 0, 0, 0.5118], ["O", "9b", 0.0282, 0.338, 0.1181], ["O", "9b", 0.0676, 0.6858, 0.2745]], "relaxed_in": "r²SCAN", "starting_structure": "a calculated one from the Alexandria database"}, "values": {"refractive_index_at_long_wavelengths": 2.06, "electronic_permittivity": 4.24, "refractive_index_at_589_nm": 2.12, "refractive_index_at_589_nm_by_polarisation": {"across c": 2.14, "along c": 2.08}, "birefringence_at_long_wavelengths": 0.059, "birefringence_at_589_nm": 0.065, "abbe_number": 25, "onset_of_direct_absorption_at_1_per_μm_eV": 4.43, "onset_above_band_gap_eV": 0.12, "onset_of_direct_absorption_at_10_per_μm_eV": 4.76, "direct_absorption_at_589_nm_per_μm": 0, "efficiency_of_an_ideal_solar_cell_0.5_μm_thick_by_direct_absorption_percent": 0.0}, "ground_state": {"method": "r²SCAN", "program": "dft", "energy_above_hull_meV_per_atom": 95, "magnetic_order": "none"}, "notes_on_the_results": {"notes": ["Every transition is moved up by 0.95 eV, which makes the least direct gap 4.36 eV, as in HSE06. The band gap in HSE06 is 4.31 eV, and without phonons nothing is absorbed between the two.", "The transition across r²SCAN's least direct gap, at Γ, is allowed: its Kane energy 2|p|²/m is 1.47 eV, as a mean over polarisations (2.2 across c and 0.00 along c). That is summed over the 2 transitions within about 0.03 eV of the lowest.", "Some polarisation reaches 1 per μm at 4.39 eV, and at 4.59 eV all of them do, a spread of 0.20 eV. By axis, it is first reached at 4.39 eV across c and 4.59 eV along c.", "Up to 11 eV, the mean ε₂, smoothed by 0.1 eV, has peaks of 5.4 at 5.4 eV and 6.4 at 7.7 eV."]}, "run_times": {"this_property": ["HSE06 single point with band energies (10 atoms, 50 k-points, bands at 7 k-points): 19 s on 16 vCPUs (AMD EPYC).", "r²SCAN single point with independent-particle optics (10 atoms, 5×5×5 k-mesh, 81 bands, k·p interpolation between the k-points): 34 s on 4 vCPUs (AMD EPYC).", "r²SCAN single point with independent-particle optics (10 atoms, 5×5×5 k-mesh, 1 k-point for the optics, 26 empty bands): 14 s on 4 vCPUs (AMD EPYC).", "Together these used 8.3 vCPU-minutes."]}}